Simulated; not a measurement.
{"formula": "CsZnAmTe3", "space_group": "Cmcm", "property": "relaxed structure and formation energy", "method": {"name": "r²SCAN+rVV10", "program": "dft", "known_error": "On compounds of Pa to Cm in our tests, with or without rVV10, it missed over 50 measured formation enthalpies by 0.07 to 0.08 eV per atom and 147 volumes by 2.2% on average."}, "notes": ["DFT took every step of the relaxation. No distortion of lower symmetry was looked for, except any that an order of spins or orbitals brings, so the crystal may be unstable against one.", "The values with spin–orbit coupling rest on a further run, with no atom moved and the spins started along c. All the others leave it out. With Pa to Cm we haven't tested the coupling's effect on the formation energy against measurement, and it can differ much between functionals and between programs.", "The hull is built from a list of measured and predicted phases of these elements, in the same method. Most of those were relaxed by a learned potential and then loosely by DFT, which in a few left the potential's cell as it was.", "In our tests the cohesive energies of Th to Cm missed by up to 1 eV per atom.", "The density takes Am's mass number as 243.", "The states at the Fermi level are averaged over about 0.1 eV.", "A label such as Te1 counts that element's sites, in the structure's order.", "Our list of phases has no other structure of this formula, so none was compared.", "Nearly all the compounds of Am from which the hull is built are copies of like elements' compounds, so a missing competing phase is likelier than usual.", "A partly filled 5f shell has several states in r²SCAN, and a calculation can end in one that is up to 0.1 eV per atom above the lowest, with another gap and another ranking of the magnetic orders. In our tests, r²SCAN's volumes for metals with moments on americium ran from 4 to 15% too large. In our tests against measurement, r²SCAN bound trivalent americium too weakly, by about 0.8 eV for each Am atom, and tetravalent by 0.4. So it can make americium divalent where it really isn't.", "The moments on americium are the spins alone, without the orbital moment. In trivalent americium, the usual kind, the orbital moment cancels the spin, so americium may really have no moment.", "Americium has no stable isotope, so this crystal is radioactive.", "DFT can miss strong correlation in the 5f bands of americium, so the real states at the Fermi level may be quite different.", "r²SCAN+rVV10 can give a metal moments that are too large, or that the real one lacks, and can choose the wrong order."], "caution": "Some of these results are doubtful; see the notes after them.", "values": {"formation_energy_eV_per_atom": -1.158, "energy_above_hull_meV_per_atom": 2, "cohesive_energy_eV_per_atom": 3.26, "band_gap_eV": 0.0, "states_at_fermi_level_per_eV_per_atom": 0.41, "unenhanced_sommerfeld_coefficient_mJ_per_K2_per_mol_of_atoms": 0.96, "density_g_per_cm3": 6.23, "volume_Å3_per_atom": 36.58, "magnetic_order": "antiferromagnetic", "kind_of_order_is_decided_in_this_method": false, "net_moment_μB_per_formula_unit": 0.0, "formation_energy_with_spin_orbit_eV_per_atom": -1.166, "band_gap_with_spin_orbit_eV": 0.0, "states_at_fermi_level_with_spin_orbit_per_eV_per_atom": 0.51, "dimensions_of_bonding": 3, "is_polar": false, "nearest_neighbours_Å": {"Zn–Te": 2.64, "Am–Te": 3.12, "Cs–Te": 3.79}, "neighbours": {"Cs": "8 Te (2 at 3.79, 4 at 3.85 and 2 at 4.19 Å)", "Zn": "4 Te (2 at 2.64 and 2 at 2.75 Å) [ZnTe₄ tetrahedron, angles 108 to 116°]", "Am": "6 Te (2 at 3.12 and 4 at 3.13 Å) [AmTe₆ octahedron]", "Te1": "2 Zn at 2.75 Å (108° apart), 2 Am at 3.12 Å and 2 Cs at 3.79 Å", "Te2": "1 Zn at 2.64 Å, 2 Am at 3.13 Å and 3 Cs (2 at 3.85 and 1 at 4.19 Å)"}, "shortest_distances_of_other_pairs_Å": {"Zn–Am": 3.78}, "lowest_mixture_of_other_formulas": [{"formula": "Cs2Zn3Te4", "space_group": "Ibam", "share_of_atoms": 0.5, "formation_energy_eV_per_atom": -0.86, "structure_is_by_analogy": true}, {"formula": "CsAm2Te3", "space_group": "P6_3/mmc", "share_of_atoms": 0.333, "formation_energy_eV_per_atom": -1.565, "structure_is_by_analogy": true}, {"formula": "AmTe2", "space_group": "P4/nmm", "share_of_atoms": 0.167, "formation_energy_eV_per_atom": -1.253, "structure_is_by_analogy": true}], "energy_above_that_mixture_meV_per_atom": 2}, "structure": {"cell": {"a": 4.45, "b": 16.568, "c": 11.908}, "sites": [["Cs", "4c", 0, 0.2581, 0.25], ["Zn", "4c", 0, 0.5408, 0.25], ["Am", "4a", 0, 0, 0], ["Te", "4c", 0, 0.9435, 0.25], ["Te", "8f", 0, 0.3749, 0.5617]], "relaxed_in": "r²SCAN+rVV10", "before_relaxation": {"source": "a guess, made by putting other elements into another crystal's structure, with its cell estimated from like compounds, by learned potentials and a fit to DFT's volumes", "space_group": "Cmcm", "cell": {"a": 4.467, "b": 17.26, "c": 11.991}, "sites": [["Cs", "4c", 0, 0.2598, 0.25], ["Zn", "4c", 0, 0.5364, 0.25], ["Am", "4a", 0, 0, 0], ["Te", "4c", 0, 0.9418, 0.25], ["Te", "8f", 0, 0.3784, 0.567]]}}, "notes_on_the_results": {"notes": ["Through its 4 Te, Zn shares edges with 4 Am, and corners with 2 Zn (Zn–Te–Zn 108°). Through its 6 Te, Am shares edges with 4 Zn and 2 Am, and corners with 2 Am (Am–Te–Am 145°). That count leaves out Cs.", "The formation energy is relative to bcc Cs, hcp Zn, double hcp Am (antiferromagnetic in r²SCAN+rVV10, unlike the real metal) and trigonal Te.", "The relaxed crystal is itself among the listed phases, one built by analogy with a form of CsSmZnTe₃.", "The magnetic order is undecided, since the lowest states are too close to rank with confidence."]}, "run_times": {"relaxation_and_ground_state": ["r²SCAN+rVV10 single point (12 atoms, 24 k-points, spin-polarised): 2.5 min on 4 vCPUs (Intel Xeon).", "r²SCAN+rVV10 single point, 13 runs (spin-polarised, light settings): from 38 s (12 atoms, 120 k-points) to 3.4 min (24 atoms, 90 k-points) on 16 vCPUs (Intel Xeon), summing to 21 min.", "r²SCAN+rVV10 relaxation, 3 runs (spin-polarised): from 2.0 min (12 atoms, 240 k-points, 3 steps) to 10 min (24 atoms, 120 k-points, 3 steps) on 16 vCPUs, summing to 19 min.", "r²SCAN+rVV10 single point with band energies (24 atoms, 120 k-points, bands at 74 k-points, spin-polarised): 5.1 min on 16 vCPUs (Intel Xeon).", "r²SCAN+rVV10 single point with density of states (24 atoms, 24 k-points, 192-point k-mesh for the density of states, spin-polarised): 99 s on 16 vCPUs (Intel Xeon).", "r²SCAN+rVV10+SOC single point with density of states (24 atoms, 24 k-points, 192-point k-mesh for the density of states): 50 min on 16 vCPUs (Intel Xeon).", "Together these used 26 vCPU-hours."]}}